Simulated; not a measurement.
{"formula": "LiBiZnF6", "space_group": "P-31c", "property": "refractive index and optical absorption", "method": {"name": "r²SCAN with spin–orbit coupling, by independent particles, with the shift that would give HSE06's gap without the coupling, and without excitons, local fields or phonons", "program": "dft", "known_error": "In our tests it missed 15 measured gaps of compounds of Tl, Pb or Bi by 0.4 eV on average, mostly too low, and eight refractive indices were 4% too high."}, "notes": ["Each transition is smeared by 0.1 eV, which limits how well an onset is placed.", "The remaining notes are on the crystal's structure and ground state.", "Without spin–orbit coupling, the gap in r²SCAN of a compound of Pb, Bi or Po can be far wider than the real one, as it is in PbTe and Bi₂Te₃.", "With spin–orbit coupling a gap in r²SCAN is usually too narrow, so it needn't be nearer the real one than the gap without."], "values": {"refractive_index_at_long_wavelengths": 1.66, "electronic_permittivity": 2.75, "refractive_index_at_589_nm": 1.68, "refractive_index_at_589_nm_by_polarisation": {"across c": 1.68, "along c": 1.69}, "birefringence_at_long_wavelengths": 0.012, "birefringence_at_589_nm": 0.013, "abbe_number": 35, "onset_of_direct_absorption_at_1_per_μm_eV": 5.22, "onset_above_band_gap_eV": 0.06, "onset_of_direct_absorption_at_10_per_μm_eV": 5.43, "direct_absorption_at_589_nm_per_μm": 0, "efficiency_of_an_ideal_solar_cell_0.5_μm_thick_by_direct_absorption_percent": 0.0}, "structure": {"cell": {"a": 5.184, "c": 9.937}, "sites": [["Li", "2c", "1/3", "2/3", 0.25], ["Bi", "2b", 0, 0, 0], ["Zn", "2d", "2/3", "1/3", 0.25], ["F", "12i", -0.0009, 0.3535, 0.6371]], "relaxed_in": "r²SCAN", "starting_structure": "a calculated one from the Alexandria database"}, "ground_state": {"method": "r²SCAN", "program": "dft", "energy_above_hull_meV_per_atom": 21, "magnetic_order": "none"}, "notes_on_the_results": {"notes": ["Every transition is moved up by 1.05 eV, which without the coupling would make the least direct gap 6.44 eV, as in HSE06. The coupling narrows r²SCAN's least direct gap by 1.22 eV, to 4.17 eV, which the shift makes 5.22 eV. It narrows r²SCAN's band gap by 0.86 eV, and the same change turns the 6.03 eV in HSE06 into 5.16 eV.", "Up to 12 eV, the mean ε₂, smoothed by 0.1 eV, has peaks of 2.7 at 5.8 eV, 1.5 at 6.7 eV, 3.9 at 8.0 eV and 2.0 at 9.9 eV.", "Without the coupling, by the same functional and shift, absorption would reach 1 per μm at 6.44 eV, which is 0.41 eV above its band gap of 6.03 eV; the index at 589 nm would be 1.65; the Abbe number would be 44.2; a film's efficiency would be 0.0%."]}, "run_times": {"this_property": ["r²SCAN single point (18 atoms, 48 k-points): 7 s on 4 vCPUs (Intel Xeon).", "HSE06 single point with band energies (18 atoms, 32 k-points, bands at 2 k-points): 25 s on 16 vCPUs (Intel Xeon).", "r²SCAN+SOC single point with band energies (18 atoms, 48 k-points, with a search for the band edges over many further k-points): 11 s on 16 vCPUs (AMD EPYC).", "r²SCAN+SOC single point with independent-particle optics (18 atoms, 75 k-points, 4,800-point k-mesh for the optics, 248 bands): 6.9 min on 16 vCPUs (AMD EPYC).", "r²SCAN single point with independent-particle optics (18 atoms, 75 k-points, 4,800-point k-mesh for the optics, 124 bands): 38 s on 16 vCPUs (AMD EPYC).", "r²SCAN single point with independent-particle optics (18 atoms, 75 k-points, 124 bands, k·p interpolation between the k-points): 50 s on 4 vCPUs (Intel Xeon).", "Together these used 2.2 vCPU-hours."]}}